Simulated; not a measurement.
{"formula": "NaScB14", "space_group": "Imma", "property": "refractive index and optical absorption", "method": {"name": "r²SCAN by independent particles, moved to HSE06's gap, without excitons, local fields, phonons or spin–orbit coupling", "program": "dft", "known_error": "In our tests on 54 crystals with direct gaps over 1.2 eV, it missed the refractive index measured below the gap by 3% on average, while Abbe numbers were about a quarter too high, and absorption near the edge was often only half the measured."}, "notes": ["The onsets share the error of HSE06's gap. In our tests on 150 semiconductors to which it gave 1 to 4 eV, HSE06 missed the measured gap by 0.3 eV on average, and was up to about 1 eV too narrow in ionic ones.", "The remaining notes are on the crystal's structure and ground state.", "In an intermetallic compound, boride, carbide or silicide of a transition metal, the gap in r²SCAN can be too wide as well as too narrow."], "caution": "Some of these results are doubtful; see the notes after them.", "structure": {"cell": {"a": 6, "b": 10.678, "c": 8.191}, "sites": [["Na", "4e", 0, 0.25, 0.6518], ["Sc", "4c", 0.25, 0.25, 0.25], ["B", "8h", 0, 0.0803, 0.1709], ["B", "8h", 0, 0.1343, 0.3851], ["B", "8h", 0, 0.1655, 0.9739], ["B", "16j", 0.1566, 0.0616, 0.8361], ["B", "16j", 0.2448, 0.0762, 0.0436]], "relaxed_in": "r²SCAN", "starting_structure": "a guess, made by putting other elements into another crystal's structure, and relaxing or resizing it with learned potentials"}, "values": {"refractive_index_at_long_wavelengths": 3.03, "electronic_permittivity": 9.19, "refractive_index_at_589_nm": 3.47, "refractive_index_at_589_nm_by_polarisation": {"along a": 3.34, "along b": 3.88, "along c": 3.16}, "birefringence_at_long_wavelengths": 0.235, "birefringence_at_589_nm": 0.717, "abbe_number": null, "onset_of_direct_absorption_at_1_per_μm_eV": 2.16, "onset_above_band_gap_eV": 1.09, "onset_of_direct_absorption_at_10_per_μm_eV": 2.37, "direct_absorption_at_589_nm_per_μm": 0.27, "efficiency_of_an_ideal_solar_cell_0.5_μm_thick_by_direct_absorption_percent": 9.7}, "ground_state": {"method": "r²SCAN", "program": "dft", "energy_above_hull_meV_per_atom": 0, "magnetic_order": "none"}, "notes_on_the_results": {"notes": ["Every transition is moved up by 0.43 eV, which makes the least direct gap 1.30 eV, as in HSE06. The band gap in HSE06 is 1.06 eV, and without phonons nothing is absorbed between the two.", "The transition across r²SCAN's least direct gap, at Γ, is weak: its Kane energy 2|p|²/m is 0.02 eV, as a mean over polarisations (0.00 along a, 0.00 along b and 0.05 along c). The first transition at that point whose mean Kane energy is 1 eV or more lies 0.85 eV higher.", "Direct absorption that is under 1 per μm, but can still matter in a thick piece, begins at the least direct gap of 1.30 eV.", "Some polarisation reaches 1 per μm at 2.14 eV, and at 2.38 eV all of them do, a spread of 0.25 eV. By axis, it is first reached at 2.38 eV along a, 2.14 eV along b and 2.33 eV along c.", "Up to 8 eV, the mean ε₂, smoothed by 0.1 eV, has a peak of 11 at 5.4 eV.", "Light of 589 nm lies above the direct gap, so the index there is the real part of a complex one, which we haven't tested and which can change fast with the wavelength. The mean index rises by 0.2507 from 656 to 486 nm, for an Abbe number of 9.9, which doesn't count, since the crystal absorbs at or near those wavelengths.", "Sunlight (AM1.5G) offers 45.1 mA/cm² above the band gap of 1.06 eV, of which a film 500 nm thick on a mirror, with no reflection at its front, absorbs 14.2 by direct transitions. With only the radiative loss of a perfect absorber with that gap, a film's efficiency would be 9.7%."]}, "run_times": {"this_property": ["HSE06 single point with band energies (32 atoms, 75 k-points, bands at 2 k-points): 36 s on 16 vCPUs (Intel Xeon).", "r²SCAN single point with independent-particle optics (32 atoms, 144 k-points, 72-point k-mesh for the optics, 142 bands, k·p interpolation between the k-points): 42 s on 16 vCPUs (Intel Xeon).", "r²SCAN single point with independent-particle optics (32 atoms, 144 k-points, 1 k-point for the optics, 48 empty bands): 11 s on 16 vCPUs (Intel Xeon).", "Together these used 24 vCPU-minutes."]}}